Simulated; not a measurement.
{"formula": "SrMg2Bi2", "space_group": "P-3m1", "property": "point defect", "of": {"defect": "Al on Mg's site"}, "method": {"name": "DD-RSH-CAM supercell at one k-point, with the atoms held where r²SCAN+rVV10 left them after a search in PBEsol, and corrected for its size", "program": "VASP 6.6.1, with our DFT code for the band gap and the permittivities, and pydefect 0.10.1 for the correction", "known_error": "Seventeen donors' levels were 0.19 eV from measured ones on average, but the six deeper than 0.1 eV were 0.4 off and the worst 1.7."}, "notes": ["Charges from +1 to −1 were calculated, in a supercell of 50 atoms whose images lie 11.5 Å apart. There, at one mean-value k-point, away from Γ, VASP relaxed ten defect structures with PBEsol, and then, with r²SCAN+rVV10, the best at each charge that the defect held. A relaxation stops, often at its first step in the second functional, once it is predicted to gain under 4 meV more in the first or 8 meV in the second, and that gain is counted. One that runs out of steps may have up to 50 meV left. The size correction (after Kumagai and Oba) uses a static permittivity of 15.0 to 16.3 by axis.", "Only the nearest neighbours are listed, so longer bonds may be left out.", "The remaining notes are on the crystal's structure and ground state.", "The ground state's two gaps alone don't show whether spin–orbit coupling has inverted the bands.", "Without spin–orbit coupling, the gap in r²SCAN+rVV10 of a compound of Pb, Bi or Po can be far wider than the real one, as it is in PbTe and Bi₂Te₃.", "With spin–orbit coupling a gap in r²SCAN+rVV10 is usually too narrow, unless the bands are inverted, so it needn't be nearer the real one than the gap without."], "caution": "Some of these results are doubtful; see the notes after them.", "values": {"host_band_gap_eV": 1.27, "stable_charges": [1, 0], "transition_levels": [{"charges": "+1/0", "above_valence_band_eV": null, "below_conduction_band_eV": null}]}, "structure": {"cell": {"a": 4.798, "c": 7.936}, "sites": [["Sr", "1a", 0, 0, 0], ["Mg", "2d", "1/3", "2/3", 0.3742], ["Bi", "2d", "1/3", "2/3", 0.7467]], "relaxed_in": "r²SCAN+rVV10", "starting_structure": "a calculated one from the Materials Project"}, "ground_state": {"method": "r²SCAN+rVV10", "program": "our DFT code", "energy_above_hull_meV_per_atom": 0, "magnetic_order": "none"}, "notes_on_the_results": {"notes": ["VASP then ran DD-RSH-CAM on three of the defect's structures and on the perfect cell, with the atoms held. Those are the states that were stable in r²SCAN or might become so, and the hybrid hasn't tested any other charge. The valence-band top is the perfect cell's highest level, moved by r²SCAN's step from its k-point to the true top, and the gap of 1.3 eV is DD-RSH-CAM's by our DFT code. These values leave out spin–orbit coupling, which narrows the ground state's gap by 0.57 eV. DD-RSH-CAM's share of exact exchange falls from 100% at short range to 10% at long range, which is the inverse of the crystal's electronic permittivity, and is half way between at 0.4 Å.", "A carrier is widely spread in the hybrid. In so small a cell its exchange with itself and the size correction then make its level too deep, so that isn't settled.", "A charge of −1 isn't counted, since its last carriers are probably the band's own, which only so small a cell holds near the defect.", "As the Fermi level rises through the gap, the defect's charge seems to go from +1 to 0, then −1. (+1/0) isn't settled, and came out 1.09 eV above the valence-band top and 0.17 eV below the conduction-band bottom. (0/−1) isn't settled, and came out 1.26 eV above the valence-band top and 0.01 eV below the conduction-band bottom.", "Counting from the valence-band top, the study from r²SCAN+rVV10's energies, in HSE06's gap of 1.1 eV, has (+1/0) at 0.97 eV. That puts (+1/0) 0.16 eV below HSE06's conduction-band bottom.", "At a charge of +1, it has 4 Bi at 2.84 Å and 3 Mg at 3.44 to 3.47 Å, where Mg had 4 Bi at 2.94 Å and 3 Mg at 3.41 Å. At a charge of 0, with one unpaired electron, it has 4 Bi at 2.87 Å and 3 Mg at 3.46 to 3.52 Å, where Mg had 4 Bi at 2.94 Å and 3 Mg at 3.41 Å. At a charge of −1, it has 4 Bi at 2.90 to 2.93 Å and 3 Mg at 3.51 to 3.61 Å, where Mg had 4 Bi at 2.94 Å and 3 Mg at 3.41 Å.", "At a charge of 0 and −1 a carrier has a wide orbital, which in so small a cell gains up to 0.16 eV too much by exchange with itself, so it may be bound that much less.", "At a charge of −1 the extra electrons spread widely from each of the search's usual starting structures that settled in PBEsol, whose conduction band lies too low. So four distorted starting structures were relaxed again at a k-point where that band lies 0.35 eV higher. The lowest structure that kept those electrons localised gave no such state back at the usual k-point, with its atoms held. A DX centre isn't ruled out."]}, "run_times": {"this_property": ["Our DFT code, r²SCAN DFPT permittivity and Born charges with their ground state (5 atoms, 196 k-points, 847-point k-mesh for the density and further k-points of its own for the field's response): 39 s on 16 vCPUs (AMD EPYC).", "Our DFT code, RPA@r²SCAN dielectric matrix at one q-point with its ground state (5 atoms, 4 k-points, 660 empty bands, 150 eV screening cutoff): 9 s on 16 vCPUs (AMD EPYC).", "Our DFT code, DD-RSH-CAM single point (5 atoms, 144 k-points): 29 s on 16 vCPUs (AMD EPYC).", "Our DFT code, DD-RSH-CAM's screened stand-in single point with band energies (5 atoms, 144 k-points, bands at 1 k-point): 43 s on 16 vCPUs (AMD EPYC).", "Our DFT code, r²SCAN single point, 2 runs (5 atoms): 4 s (75 k-points) and 8 s (288 k-points) on 4 vCPUs (AMD EPYC).", "Our DFT code, r²SCAN single point with band energies, 2 runs (5 atoms, 75 k-points): 6 s (bands at 19 k-points) and 8 s (bands at 68 k-points) on 4 vCPUs (AMD EPYC).", "Our DFT code, HSE06 single point with band energies (5 atoms, 144 k-points, bands at 1 k-point): 36 s on 16 vCPUs (AMD EPYC).", "Our DFT code, r²SCAN single point with band energies (5 atoms, 144 k-points, bands at 4 k-points): 7 s on 4 vCPUs (AMD EPYC).", "Our DFT code, r²SCAN DFPT Γ-point phonons, permittivity and Born charges with their ground state (5 atoms, 196 k-points, 847-point k-mesh for the density and further k-points of its own for the field's response): 48 s on 16 vCPUs (AMD EPYC).", "pydefect, finite-size charge corrections, 13 runs: 2 to 3 s each on 4 vCPUs (AMD EPYC), summing to 27 s.", "Its runs, timed or not, include those on the perfect crystal, and the semilocal search for the defect's structures."]}}